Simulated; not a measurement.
{"material": "Ho on Cd₂SeTe(001)", "family": "semiconductors under one contact", "design": {"semiconductor": "Cd2SeTe", "face": "(001)", "contact": "Ho"}, "name": "Ho on Cd₂SeTe(001)", "semiconductor": "Cd2SeTe", "semiconductor_face": "(001)", "contact": "Ho", "contact_structure": "hcp", "contact_space_group": "P6_3/mmc", "spin": "none, so any magnetic order is left out", "terminating_element": null, "segregated_element": null, "method": "Periodic cells of alternating semiconductor and contact, each with two interfaces and its own orientation of the contact, which takes the strain. The learned potential PET-MAD chose each cell's endings and arrangement. Our DFT code then relaxed all but the semiconductor's middle in r²SCAN (PAW, 480 eV). A barrier joins r²SCAN's Fermi level to the bulk's HSE06 band edges through the electrostatic potential in that middle, with spin–orbit coupling in the valence edge. It and the interface energy are means of the cell's two interfaces. The interface energy is against the bulk semiconductor and the strained contact, whose strain energy is the learned potential's, at the chemical potentials given, which are in the middle of any range that is left free, and against the pure element for any added atoms. That with no reservoir has each cell at the potentials that favour it least, of those that the two crystals allow with the difference between the two mixed elements held as given. A relaxation has settled once its forces are under 0.12 eV/Å and the next step promises under 0.03 eV, or once they are under 0.35 eV/Å and two steps have gained under 0.03 eV.", "check_against_measurements": {"summary": "The calculated electron barriers were compared with 84 published values, for cleanly laid metals and a few silicides on 16 semiconductors, and their difference between two semiconductors under one contact was 0.42 eV off (root mean square), or 0.38 eV without two partly finished cases. Diamond, SiC, GaN and ZnO were then set aside, as their barriers had been 0.6 to 1.2 eV off in separate checks of changing the contact, and on the other eleven it was 0.30 eV off, against 0.58 eV for predicting none, with barriers that were 0.16 eV too low on average, and nearly 0.4 eV on ZnS, ZnTe and CdTe. The difference between two contacts on one III–V crystal was worse than predicting none, and so was that between two nitrides or other such compounds on Si or Ge. On Ge, counting a later comparison, six of the seven contacts that were calculated under 0.35 eV measure 0.49 to 0.60. The ordered alloys, InAs, GaSb, AlSb, AlP, BP, BAs, BeTe, CdSe, the polar faces of CdS, compound contacts on any of these but Si and Ge, hole barriers, interface energies and the effect of changing the face are unchecked.", "properties": {"electron barrier": {"bar": "missed, with an error in a change of 0.42 eV, against a bar of 0.40 and 1.50 for predicting no change, once two partly finished cases are counted", "least_change_taken_as_resolved": "0.45 eV"}}, "failed": {"a barrier's change between two contacts on one III–V crystal": "an error in a change of 0.22 eV, against a bar of 0.40 and 0.17 for predicting no change", "a barrier's change between two nitrides or other such compounds on Si or Ge": "an error in a change of 0.36 eV, against a bar of 0.40 and 0.26 for predicting no change"}}, "known_limit": "Where our DFT code holds a lanthanide's 4f shell in the core, it uses pslibrary's PAW files with an added f projector. That projector was set by agreement with VASP, so a repeat in VASP isn't wholly independent.", "notes": ["the 4f electrons of Ho are held in the core, as for a trivalent atom", "every interface is clean and at 0 K; the search lets the outer 3 to 4 Å of each crystal mix, which for a reactive metal can take up most or all of the contact, as that may be only 11 Å thick", "the search is short and can miss the lowest arrangement, and the barriers have no image lowering or band bending", "the k-mesh is shifted to leave out the zone's centre, so states at a band's very edge aren't sampled; a negative barrier means that the Fermi level lies in the band, and its size is rough", "VASP supplied the band edges' small steps from the k-mesh to the true extrema, and the spin–orbit shift", "the learned potential was given Y in place of Ho", "the two mixed elements' chemical potentials differ as the energies of formation of CdSe and CdTe do, or as nearly as the contact allows", "Cd₂SeTe is an ordered crystal, which stands for the alloy with equal parts", "a parent compound's calculated gap is 0.2 to 0.4 eV too narrow, so this crystal's is probably narrower than the real alloy's"], "caution": "Some of these results are doubtful; see the notes after them.", "electron_barrier_eV": -0.41, "hole_barrier_eV": 1.51, "hse06_band_gap_eV": 1.1, "interface_energy_J_per_m2": null, "interface_energy_with_no_reservoir_J_per_m2": null, "values_are": "means over the cells", "cells_without_a_result": 0, "barrier_standard_error_eV": 0.1, "barrier_standard_error_is": "from the 0.14 eV by which such a contact's cells usually scatter", "chemical_potentials_against_the_elements_eV": {"Cd": -0.55, "Se": -0.95, "Te": -0.55, "Ho": 0.0}, "cells": [{"contact_face": "(0001)", "contact_strains_percent": [5.9, 1.9], "area_angstrom2": 60.8, "formula": "Cd27Ho23Se18Te16", "electron_barrier_eV": -0.38, "hole_barrier_eV": 1.47, "interface_energy_J_per_m2": null, "rough_electron_barriers_at_the_semiconductors_upper_and_lower_faces_from_the_field_in_its_middle_eV": [-0.43, -0.32], "k_mesh": [4, 4, 1], "largest_force_eV_per_angstrom": 0.042, "relaxation_settled": true, "thickest_mixed_layer_angstrom": 7.6, "contact_atoms": 23, "contact_atoms_over_3.6_angstrom_from_the_semiconductors": 2, "structure_from_the_learned_potential": {"lattice_angstrom": [[4.5, 4.501, 0.0], [-9.0, 4.501, 0.0], [-1.787, -1.99, 43.155]], "species": ["Se", "Ho", "Ho", "Ho", "Ho", "Ho", "Se", "Se", "Cd", "Ho", "Ho", "Ho", "Cd", "Se", "Se", "Cd", "Ho", "Ho", "Te", "Te", "Te", "Cd", "Cd", "Cd", "Se", "Se", "Se", "Cd", "Cd", "Cd", "Te", "Te", "Te", "Cd", "Cd", "Cd", "Se", "Se", "Se", "Cd", "Cd", "Cd", "Te", "Te", "Te", "Cd", "Cd", "Cd", "Se", "Se", "Se", "Cd", "Cd", "Cd", "Te", "Te", "Te", "Cd", "Cd", "Cd", "Cd", "Se", "Se", "Cd", "Se", "Te", "Ho", "Ho", "Ho", "Te", "Cd", "Te", "Te", "Se", "Ho", "Ho", "Ho", "Ho", "Ho", "Ho", "Ho", "Ho", "Ho", "Ho"], "cartesian_positions_angstrom": [[2.017, 4.855, -20.472], [-2.206, 6.428, -19.204], [-3.015, 2.837, -19.23], [-5.695, 5.372, -19.149], [-0.094, 0.05, -19.115], [0.272, 3.742, -18.575], [-4.4, 6.96, -17.144], [1.197, 1.599, -17.018], [-0.073, 6.337, -16.821], [-1.54, 1.405, -16.202], [-6.757, 3.761, -15.995], [-3.002, 4.677, -16.018], [-0.225, 4.106, -14.899], [-5.087, 4.504, -13.907], [2.395, 4.54, -13.843], [-1.92, 6.209, -13.319], [-2.583, 2.702, -12.976], [-6.49, 6.581, -12.685], [-0.091, 2.26, -11.147], [-4.166, 6.821, -10.968], [-0.14, 6.673, -10.931], [-4.517, 4.526, -9.307], [-0.014, 0.045, -9.264], [-0.001, 4.437, -9.232], [-6.75, 4.529, -7.832], [2.251, 4.494, -7.825], [-2.272, 4.48, -7.825], [-2.25, 6.751, -6.324], [-6.75, 6.751, -6.324], [-2.25, 2.25, -6.324], [0.0, 6.751, -4.631], [-4.5, 6.751, -4.631], [0.0, 2.25, -4.631], [-4.5, 4.501, -2.94], [0.0, 0.0, -2.94], [0.0, 4.501, -2.94], [-6.75, 4.501, -1.47], [2.25, 4.501, -1.47], [-2.25, 4.501, -1.47], [-2.25, 6.751, 0.0], [-6.75, 6.751, 0.0], [-2.25, 2.25, 0.0], [0.0, 6.751, 1.693], [-4.5, 6.751, 1.693], [0.0, 2.25, 1.693], [-4.5, 4.501, 3.384], [0.0, 0.0, 3.384], [0.0, 4.501, 3.384], [-6.75, 4.501, 4.854], [2.25, 4.501, 4.854], [-2.25, 4.501, 4.854], [-2.25, 6.751, 6.324], [-6.75, 6.751, 6.324], [-2.25, 2.25, 6.324], [-0.001, 6.682, 8.018], [-4.535, 6.804, 8.082], [0.039, 2.054, 8.081], [-3.57, 4.464, 9.33], [-0.656, 4.324, 9.449], [-8.839, 4.379, 9.997], [-2.112, 5.175, 11.618], [-1.279, 1.257, 11.848], [-3.05, 7.606, 12.097], [0.627, 5.326, 12.037], [1.895, 2.308, 12.449], [-3.559, 3.432, 13.282], [3.709, 3.78, 13.762], [-6.134, 4.703, 13.872], [-0.547, 2.991, 14.058], [1.552, 4.729, 15.76], [-5.025, 2.439, 15.883], [-4.405, 6.228, 15.875], [0.778, 0.908, 15.909], [-1.844, 3.804, 16.489], [2.44, 2.518, 18.003], [-1.262, 1.584, 18.116], [-2.913, 7.8, 18.054], [-3.947, 4.285, 18.269], [-0.265, 5.084, 18.439], [-5.51, 2.775, 21.087], [-1.997, 3.615, 21.168], [0.963, 0.849, 20.902], [-4.505, 6.38, 21.02], [1.89, 4.551, 21.073]]}, "structure_relaxed_in_r2scan": {"lattice_angstrom": [[4.5, 4.501, 0.0], [-9.0, 4.501, 0.0], [-1.881, -1.991, 42.844]], "species": ["Se", "Ho", "Ho", "Ho", "Ho", "Ho", "Se", "Se", "Cd", "Ho", "Ho", "Ho", "Cd", "Se", "Se", "Cd", "Ho", "Ho", "Te", "Te", "Te", "Cd", "Cd", "Cd", "Se", "Se", "Se", "Cd", "Cd", "Cd", "Te", "Te", "Te", "Cd", "Cd", "Cd", "Se", "Se", "Se", "Cd", "Cd", "Cd", "Te", "Te", "Te", "Cd", "Cd", "Cd", "Se", "Se", "Se", "Cd", "Cd", "Cd", "Te", "Te", "Te", "Cd", "Cd", "Cd", "Cd", "Se", "Se", "Cd", "Se", "Te", "Ho", "Ho", "Ho", "Te", "Cd", "Te", "Te", "Se", "Ho", "Ho", "Ho", "Ho", "Ho", "Ho", "Ho", "Ho", "Ho", "Ho"], "cartesian_positions_angstrom": [[2.051, 4.709, -20.286], [-2.167, 6.429, -19.114], [-3.022, 2.802, -19.228], [-5.663, 5.363, -19.092], [0.001, 0.058, -19.0], [0.197, 3.776, -18.426], [-4.337, 6.93, -17.118], [1.231, 1.632, -16.921], [-0.036, 6.405, -16.751], [-1.561, 1.454, -16.183], [-6.772, 3.762, -15.909], [-2.989, 4.645, -16.018], [-0.215, 4.129, -14.942], [-5.087, 4.528, -13.87], [2.452, 4.553, -13.819], [-1.983, 6.167, -13.346], [-2.672, 2.698, -13.029], [-6.513, 6.602, -12.706], [-0.124, 2.267, -11.152], [-4.234, 6.806, -10.936], [-0.166, 6.69, -10.898], [-4.518, 4.516, -9.278], [-0.031, 0.065, -9.29], [0.021, 4.428, -9.267], [-6.773, 4.527, -7.802], [2.251, 4.496, -7.794], [-2.251, 4.48, -7.798], [-2.25, 6.751, -6.324], [-6.75, 6.751, -6.324], [-2.25, 2.25, -6.324], [0.0, 6.751, -4.631], [-4.5, 6.751, -4.631], [0.0, 2.25, -4.631], [-4.5, 4.501, -2.94], [0.0, 0.0, -2.94], [0.0, 4.501, -2.94], [-6.75, 4.501, -1.47], [2.25, 4.501, -1.47], [-2.25, 4.501, -1.47], [-2.25, 6.751, 0.0], [-6.75, 6.751, 0.0], [-2.25, 2.25, 0.0], [0.0, 6.751, 1.693], [-4.5, 6.751, 1.693], [0.0, 2.25, 1.693], [-4.5, 4.501, 3.384], [0.0, 0.0, 3.384], [0.0, 4.501, 3.384], [-6.75, 4.501, 4.854], [2.25, 4.501, 4.854], [-2.25, 4.501, 4.854], [-2.25, 6.751, 6.324], [-6.75, 6.751, 6.324], [-2.25, 2.25, 6.324], [0.008, 6.694, 8.016], [-4.524, 6.796, 8.078], [0.044, 2.059, 8.065], [-3.511, 4.465, 9.367], [-0.631, 4.323, 9.517], [-8.821, 4.372, 10.024], [-2.085, 5.18, 11.696], [-1.268, 1.284, 11.804], [-3.058, 7.619, 12.112], [0.666, 5.29, 12.058], [1.885, 2.3, 12.462], [-3.604, 3.429, 13.262], [3.687, 3.801, 13.738], [-6.174, 4.723, 13.904], [-0.57, 2.987, 14.085], [1.502, 4.726, 15.689], [-5.084, 2.445, 15.854], [-4.421, 6.23, 15.836], [0.71, 0.918, 15.878], [-1.877, 3.771, 16.514], [2.385, 2.532, 17.936], [-1.279, 1.52, 18.094], [-2.906, 7.818, 17.97], [-4.028, 4.317, 18.229], [-0.268, 5.08, 18.393], [-5.483, 2.782, 20.922], [-2.027, 3.597, 21.05], [1.048, 0.83, 20.711], [-4.464, 6.381, 20.901], [1.897, 4.488, 20.979]]}}, {"contact_face": "(0001)", "contact_strains_percent": [1.9, -2.0], "area_angstrom2": 101.3, "formula": "Cd45Ho51Se28Te26", "electron_barrier_eV": -0.44, "hole_barrier_eV": 1.54, "interface_energy_J_per_m2": null, "rough_electron_barriers_at_the_semiconductors_upper_and_lower_faces_from_the_field_in_its_middle_eV": [-0.52, -0.37], "depth_of_the_deepest_atom_whose_bonding_differs_from_the_bulks_angstrom": 4.6, "k_mesh": [4, 2, 1], "largest_force_eV_per_angstrom": 0.058, "relaxation_settled": true, "thickest_mixed_layer_angstrom": 6.0, "contact_atoms": 51, "contact_atoms_over_3.6_angstrom_from_the_semiconductors": 18, "structure_from_the_learned_potential": {"lattice_angstrom": [[4.5, 4.501, 0.0], [-13.501, 9.002, 0.0], [4.537, 0.381, 44.749]], "species": ["Ho", "Ho", "Ho", "Ho", "Ho", "Ho", "Ho", "Ho", "Ho", "Se", "Se", "Cd", "Se", "Se", "Se", "Se", "Ho", "Ho", "Ho", "Ho", "Ho", "Ho", "Ho", "Te", "Se", "Cd", "Te", "Cd", "Te", "Cd", "Cd", "Ho", "Te", "Te", "Ho", "Cd", "Cd", "Cd", "Cd", "Cd", "Se", "Se", "Se", "Se", "Se", "Cd", "Cd", "Cd", "Cd", "Cd", "Te", "Te", "Te", "Te", "Te", "Cd", "Cd", "Cd", "Cd", "Cd", "Se", "Se", "Se", "Se", "Se", "Cd", "Cd", "Cd", "Cd", "Cd", "Te", "Te", "Te", "Te", "Te", "Cd", "Cd", "Cd", "Cd", "Cd", "Se", "Se", "Se", "Se", "Se", "Cd", "Cd", "Cd", "Cd", "Cd", "Te", "Te", "Te", "Te", "Te", "Cd", "Cd", "Cd", "Cd", "Cd", "Cd", "Cd", "Se", "Cd", "Se", "Se", "Se", "Se", "Se", "Cd", "Ho", "Ho", "Ho", "Ho", "Ho", "Ho", "Te", "Te", "Te", "Te", "Te", "Cd", "Te", "Ho", "Ho", "Ho", "Ho", "Ho", "Ho", "Ho", "Ho", "Ho", "Ho", "Ho", "Ho", "Ho", "Ho", "Ho", "Ho", "Ho", "Ho", "Ho", "Ho", "Ho", "Ho", "Ho", "Ho", "Ho", "Ho", "Ho"], "cartesian_positions_angstrom": [[-3.357, 4.211, -18.824], [-2.62, 7.765, -18.597], [2.556, 3.045, -18.56], [-11.955, 8.408, -18.389], [-5.923, 6.72, -18.279], [-8.491, 9.561, -17.99], [-0.127, 5.4, -18.008], [-4.91, 10.465, -17.952], [-0.841, 1.807, -17.678], [-5.076, 3.626, -16.623], [-4.448, 8.197, -16.285], [-11.402, 10.286, -16.136], [-7.707, 7.48, -16.073], [1.892, 4.535, -16.179], [-6.99, 11.136, -16.018], [-1.343, 3.68, -15.492], [-3.23, 5.767, -15.633], [-9.23, 12.536, -14.958], [-6.958, 4.958, -14.918], [-9.823, 8.347, -14.401], [0.841, 6.668, -14.617], [0.761, 2.548, -13.667], [-5.875, 7.999, -13.588], [-1.954, 6.987, -13.17], [-12.008, 8.901, -12.76], [-4.491, 5.056, -12.942], [-4.337, 10.456, -12.751], [2.42, 5.099, -12.583], [-8.135, 9.461, -11.888], [-9.884, 11.794, -11.648], [0.794, 7.156, -11.491], [-2.155, 5.343, -10.568], [-4.97, 6.945, -10.662], [-0.478, 2.686, -10.852], [-10.903, 7.395, -10.647], [-7.854, 7.444, -9.681], [-4.758, 3.847, -9.223], [-9.074, 13.291, -9.424], [-4.494, 9.496, -9.197], [0.73, 5.098, -9.522], [-11.178, 8.845, -8.156], [-6.788, 4.454, -7.734], [-6.74, 9.017, -7.807], [2.442, 4.506, -7.682], [-2.381, 4.569, -7.88], [-6.75, 11.252, -6.324], [-2.25, 6.751, -6.324], [-6.75, 6.751, -6.324], [-11.251, 11.252, -6.324], [-2.25, 2.25, -6.324], [-9.0, 6.751, -4.631], [0.0, 6.751, -4.631], [-4.5, 6.751, -4.631], [-9.0, 11.252, -4.631], [0.0, 2.25, -4.631], [-9.0, 9.002, -2.94], [-4.5, 4.501, -2.94], [-4.5, 9.002, -2.94], [0.0, 0.0, -2.94], [0.0, 4.501, -2.94], [-11.251, 9.002, -1.47], [-6.75, 4.501, -1.47], [-6.75, 9.002, -1.47], [2.25, 4.501, -1.47], [-2.25, 4.501, -1.47], [-6.75, 11.252, 0.0], [-2.25, 6.751, 0.0], [-6.75, 6.751, 0.0], [-11.251, 11.252, 0.0], [-2.25, 2.25, 0.0], [-9.0, 6.751, 1.693], [0.0, 6.751, 1.693], [-4.5, 6.751, 1.693], [-9.0, 11.252, 1.693], [0.0, 2.25, 1.693], [-9.0, 9.002, 3.384], [-4.5, 4.501, 3.384], [-4.5, 9.002, 3.384], [0.0, 0.0, 3.384], [0.0, 4.501, 3.384], [-11.251, 9.002, 4.854], [-6.75, 4.501, 4.854], [-6.75, 9.002, 4.854], [2.25, 4.501, 4.854], [-2.25, 4.501, 4.854], [-6.75, 11.252, 6.324], [-2.25, 6.751, 6.324], [-6.75, 6.751, 6.324], [-11.251, 11.252, 6.324], [-2.25, 2.25, 6.324], [-9.041, 6.711, 8.177], [0.012, 6.798, 8.109], [-4.538, 7.024, 8.025], [-8.957, 11.271, 8.081], [-0.011, 2.198, 8.055], [-3.603, 4.615, 9.737], [-0.835, 4.403, 9.532], [-13.24, 8.963, 9.787], [-8.942, 9.053, 9.799], [-5.132, 9.612, 10.571], [-2.055, 9.957, 9.617], [-4.624, 7.001, 11.446], [-11.122, 9.592, 11.275], [-2.035, 7.151, 10.294], [3.32, 4.528, 12.103], [-7.301, 10.687, 12.177], [-8.092, 7.261, 11.912], [-0.06, 7.704, 12.454], [-0.501, 3.926, 12.236], [-9.624, 11.145, 13.701], [-2.417, 9.285, 12.717], [0.814, 1.7, 13.257], [-10.184, 7.974, 13.592], [-6.238, 8.522, 13.511], [1.306, 5.606, 13.532], [-2.807, 5.286, 13.172], [-5.156, 6.022, 15.15], [-4.366, 10.004, 15.32], [-8.055, 13.054, 15.489], [1.555, 3.482, 15.667], [-8.263, 9.135, 15.801], [-1.299, 7.218, 15.28], [-2.269, 3.148, 15.597], [-2.128, 9.237, 17.666], [-11.114, 10.104, 17.717], [-5.602, 8.233, 17.528], [3.308, 4.595, 17.816], [-0.374, 3.486, 18.025], [-3.012, 5.706, 17.472], [-7.744, 11.11, 18.008], [-8.907, 7.239, 18.045], [0.475, 6.836, 17.976], [-1.57, 7.282, 20.643], [-2.504, 3.9, 20.638], [-3.996, 9.738, 20.727], [-5.072, 6.251, 20.511], [-6.369, 12.496, 20.803], [-7.368, 8.878, 20.725], [0.214, 1.4, 20.624], [-9.844, 11.439, 20.663], [1.199, 4.908, 20.719], [-3.011, 5.873, 23.572], [0.483, 6.824, 23.413], [-5.364, 8.362, 23.685], [-1.903, 9.371, 23.786], [-7.916, 10.863, 23.59], [-8.863, 7.348, 23.571], [3.382, 4.46, 23.518], [-11.336, 10.17, 23.74], [-0.516, 3.337, 23.376]]}, "structure_relaxed_in_r2scan": {"lattice_angstrom": [[4.5, 4.501, 0.0], [-13.501, 9.002, 0.0], [4.448, 0.413, 44.407]], "species": ["Ho", "Ho", "Ho", "Ho", "Ho", "Ho", "Ho", "Ho", "Ho", "Se", "Se", "Cd", "Se", "Se", "Se", "Se", "Ho", "Ho", "Ho", "Ho", "Ho", "Ho", "Ho", "Te", "Se", "Cd", "Te", "Cd", "Te", "Cd", "Cd", "Ho", "Te", "Te", "Ho", "Cd", "Cd", "Cd", "Cd", "Cd", "Se", "Se", "Se", "Se", "Se", "Cd", "Cd", "Cd", "Cd", "Cd", "Te", "Te", "Te", "Te", "Te", "Cd", "Cd", "Cd", "Cd", "Cd", "Se", "Se", "Se", "Se", "Se", "Cd", "Cd", "Cd", "Cd", "Cd", "Te", "Te", "Te", "Te", "Te", "Cd", "Cd", "Cd", "Cd", "Cd", "Se", "Se", "Se", "Se", "Se", "Cd", "Cd", "Cd", "Cd", "Cd", "Te", "Te", "Te", "Te", "Te", "Cd", "Cd", "Cd", "Cd", "Cd", "Cd", "Cd", "Se", "Cd", "Se", "Se", "Se", "Se", "Se", "Cd", "Ho", "Ho", "Ho", "Ho", "Ho", "Ho", "Te", "Te", "Te", "Te", "Te", "Cd", "Te", "Ho", "Ho", "Ho", "Ho", "Ho", "Ho", "Ho", "Ho", "Ho", "Ho", "Ho", "Ho", "Ho", "Ho", "Ho", "Ho", "Ho", "Ho", "Ho", "Ho", "Ho", "Ho", "Ho", "Ho", "Ho", "Ho", "Ho"], "cartesian_positions_angstrom": [[-3.263, 4.207, -18.57], [-2.594, 7.737, -18.482], [2.612, 3.012, -18.493], [-11.888, 8.405, -18.335], [-5.899, 6.674, -18.12], [-8.475, 9.553, -17.901], [-0.102, 5.419, -18.0], [-4.887, 10.475, -17.857], [-0.773, 1.771, -17.793], [-5.093, 3.712, -16.514], [-4.437, 8.188, -16.184], [-11.349, 10.289, -16.102], [-7.716, 7.482, -15.963], [1.916, 4.56, -16.164], [-7.022, 11.155, -15.934], [-1.385, 3.752, -15.747], [-3.271, 5.795, -15.476], [-9.241, 12.578, -14.934], [-6.998, 4.984, -14.839], [-9.862, 8.343, -14.366], [0.998, 6.73, -14.652], [0.702, 2.559, -13.79], [-5.915, 7.957, -13.493], [-1.876, 6.99, -13.114], [-12.049, 8.961, -12.703], [-4.506, 4.998, -12.864], [-4.422, 10.444, -12.731], [2.518, 5.141, -12.639], [-8.135, 9.44, -11.854], [-10.043, 11.656, -11.803], [0.795, 7.112, -11.438], [-2.142, 5.305, -10.558], [-4.949, 6.98, -10.614], [-0.543, 2.716, -10.957], [-10.928, 7.408, -10.683], [-7.877, 7.434, -9.652], [-4.796, 4.05, -9.305], [-9.145, 12.89, -9.414], [-4.53, 9.505, -9.105], [0.812, 4.981, -9.652], [-11.21, 8.82, -8.145], [-6.791, 4.464, -7.691], [-6.778, 9.011, -7.747], [2.428, 4.5, -7.681], [-2.334, 4.582, -7.864], [-6.75, 11.252, -6.324], [-2.25, 6.751, -6.324], [-6.75, 6.751, -6.324], [-11.251, 11.252, -6.324], [-2.25, 2.25, -6.324], [-9.0, 6.751, -4.631], [0.0, 6.751, -4.631], [-4.5, 6.751, -4.631], [-9.0, 11.252, -4.631], [0.0, 2.25, -4.631], [-9.0, 9.002, -2.94], [-4.5, 4.501, -2.94], [-4.5, 9.002, -2.94], [0.0, 0.0, -2.94], [0.0, 4.501, -2.94], [-11.251, 9.002, -1.47], [-6.75, 4.501, -1.47], [-6.75, 9.002, -1.47], [2.25, 4.501, -1.47], [-2.25, 4.501, -1.47], [-6.75, 11.252, 0.0], [-2.25, 6.751, 0.0], [-6.75, 6.751, 0.0], [-11.251, 11.252, 0.0], [-2.25, 2.25, 0.0], [-9.0, 6.751, 1.693], [0.0, 6.751, 1.693], [-4.5, 6.751, 1.693], [-9.0, 11.252, 1.693], [0.0, 2.25, 1.693], [-9.0, 9.002, 3.384], [-4.5, 4.501, 3.384], [-4.5, 9.002, 3.384], [0.0, 0.0, 3.384], [0.0, 4.501, 3.384], [-11.251, 9.002, 4.854], [-6.75, 4.501, 4.854], [-6.75, 9.002, 4.854], [2.25, 4.501, 4.854], [-2.25, 4.501, 4.854], [-6.75, 11.252, 6.324], [-2.25, 6.751, 6.324], [-6.75, 6.751, 6.324], [-11.251, 11.252, 6.324], [-2.25, 2.25, 6.324], [-9.015, 6.806, 8.2], [0.011, 6.795, 8.071], [-4.526, 7.101, 7.952], [-8.97, 11.226, 8.078], [-0.004, 2.173, 8.034], [-3.544, 4.646, 9.558], [-0.819, 4.389, 9.546], [-13.291, 8.927, 9.798], [-8.899, 9.094, 9.972], [-5.057, 9.554, 10.536], [-1.96, 10.007, 9.705], [-4.557, 6.998, 11.548], [-11.193, 9.598, 11.267], [-2.043, 7.118, 10.346], [3.291, 4.619, 12.138], [-7.276, 10.651, 12.118], [-8.103, 7.151, 12.034], [0.119, 7.763, 12.188], [-0.503, 3.968, 12.268], [-9.615, 11.164, 13.613], [-2.271, 9.233, 12.746], [0.832, 1.74, 13.291], [-10.227, 8.009, 13.566], [-6.232, 8.525, 13.538], [1.254, 5.668, 13.534], [-2.813, 5.232, 13.282], [-5.166, 5.983, 15.224], [-4.402, 9.982, 15.357], [-8.077, 13.045, 15.508], [1.517, 3.525, 15.683], [-8.271, 9.13, 15.767], [-1.422, 7.234, 15.342], [-2.347, 3.149, 15.619], [-2.113, 9.238, 17.735], [-11.179, 10.093, 17.768], [-5.514, 8.2, 17.623], [3.282, 4.561, 17.869], [-0.441, 3.507, 17.986], [-3.043, 5.709, 17.577], [-7.742, 11.062, 17.992], [-8.882, 7.263, 18.006], [0.417, 6.825, 17.992], [-1.62, 7.268, 20.642], [-2.506, 3.878, 20.622], [-4.006, 9.717, 20.62], [-5.077, 6.213, 20.506], [-6.392, 12.502, 20.736], [-7.359, 8.855, 20.684], [0.195, 1.392, 20.569], [-9.872, 11.406, 20.586], [1.174, 4.858, 20.655], [-2.992, 5.875, 23.439], [0.466, 6.791, 23.251], [-5.337, 8.366, 23.515], [-1.881, 9.386, 23.637], [-7.937, 10.872, 23.373], [-8.871, 7.331, 23.354], [3.31, 4.433, 23.388], [-11.362, 10.141, 23.53], [-0.508, 3.305, 23.282]]}}], "notes_on_the_results": {"why_null": "Values of interface_energy_J_per_m2 and interface_energy_with_no_reservoir_J_per_m2 that aren't known to be sound are left out.", "notes": ["in cells 1 and 2 the two interfaces together are rich in the semiconductor's anions, as the search could choose among a face's endings and add atoms; a real contact with fewer to draw on could have another barrier", "at electron barriers under 0.14 eV the Fermi level is inside r²SCAN's own conduction band, whose electrons may hold the barrier up", "in all of its cells the two crystals have mixed, so the interface isn't abrupt: the barrier there is that of the mixed layer found, and not of the contact's own crystal and face, and the interface energy includes the heat of that reaction, as far as this thin cell and short search let it go", "the search could add or remove atoms at the chemical potentials given, as if from a reservoir", "along (001) this ordered alloy is a stack of pure planes, and the search tried only three of each face's four endings, so which parent compound's layer meets the contact, and a surplus of up to a plane, may come from that limit or from only a slight preference"]}, "run_times": ["structure search with the learned potential PET-MAD, 2 runs (84 to 150 atoms): 521 to 759 s each on 16 vCPUs (AMD EPYC).", "r²SCAN relaxation in our DFT code (84 atoms): 148 s on 16 vCPUs (Intel Xeon).", "r²SCAN single point in our DFT code (84 atoms): 1,251 s on 16 vCPUs (Intel Xeon).", "r²SCAN relaxation in our DFT code (150 atoms): 262 s on 60 vCPUs (AMD EPYC).", "r²SCAN single point in our DFT code (150 atoms): 212 s on 60 vCPUs (Intel Xeon)."]}